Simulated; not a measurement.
{"formula": "KAgThCl6", "space_group": "P-31c", "property": "electric field gradients and quadrupole couplings", "method": {"name": "r²SCAN+rVV10", "program": "dft", "known_error": "In our tests on 74 crystals, 83 quadrupole couplings of various elements lay typically 10% from the measured ones, and within 25% four times in five, though small ones can be far off."}, "notes": ["The gradients are for atoms at rest. Vzz is the tensor's principal value of largest size. A coupling is the size of eQVzz/h, for the isotope's tabulated quadrupole moment Q (Stone, IAEA, INDC(NDS)-0833, 2021).", "Spin–orbit coupling is left out, which can move the gradients at and beside Th. In our tests it moved some heavy elements' by next to nothing, and Bi's in Bi₂Se₃ by over half.", "We haven't compared a gradient at Th with measurement, so the known error doesn't cover it.", "The remaining notes are on the crystal's structure and ground state.", "Another structure of this formula, one from our own calculations in space group P-3, lies 55 meV per atom below the crystal.", "r²SCAN+rVV10 puts Cu's and Ag's filled d levels too high, so such a compound's gap is typically 1 to 2 eV too narrow, and can close.", "With spin–orbit coupling a gap in r²SCAN+rVV10 is usually too narrow, so it needn't be nearer the real one than the gap without."], "structure": {"cell": {"a": 6.924, "c": 13.475}, "sites": [["K", "2b", 0, 0, 0], ["Ag", "2c", "1/3", "2/3", 0.25], ["Th", "2d", "2/3", "1/3", 0.25], ["Cl", "12i", 0.0058, 0.3624, 0.6335]], "relaxed_in": "r²SCAN+rVV10", "starting_structure": "a calculated one from the Alexandria database"}, "values": {"sites": {"K": {"Vzz_1e21_V_per_m2": -0.194, "asymmetry": 0.0, "isotope": "39K", "quadrupole_coupling_size_MHz": 0.282, "highest_NQR_line_MHz": 0.141}, "Ag": {"Vzz_1e21_V_per_m2": 0.132, "asymmetry": 0.0}, "Th": {"Vzz_1e21_V_per_m2": -3.67, "asymmetry": 0.0, "isotope": "229Th", "quadrupole_coupling_size_MHz": 276, "highest_NQR_line_MHz": 82.8}, "Cl": {"Vzz_1e21_V_per_m2": -3.48, "asymmetry": 0.11, "Vzz_axis": "at 86° to its shortest bond (to Th)", "isotope": "35Cl", "quadrupole_coupling_size_MHz": 6.88, "highest_NQR_line_MHz": 3.45}}}, "ground_state": {"method": "r²SCAN+rVV10", "program": "dft", "energy_above_hull_meV_per_atom": 63, "magnetic_order": "none"}, "notes_on_the_results": {"notes": ["Among the atoms of Cl, Vzz lies along 6 different directions.", "By Löwdin's projections, Cl's p orbital along the axis of Vzz holds 1.88 electrons, and the two across it 1.80 each on average. These counts move charge from anions to cations, so they compare only between sites with like neighbours, and to about 0.03 electron. In our tests an imbalance of under 0.2 electron followed the gradient poorly."]}, "run_times": {"this_property": ["r²SCAN+rVV10 single point with electric field gradients (18 atoms, 75 k-points): 46 s on 4 vCPUs (Intel Xeon).", "r²SCAN+rVV10 single point (18 atoms, 75 k-points): 46 s on 4 vCPUs (Intel Xeon).", "Together these used 6.1 vCPU-minutes."]}}